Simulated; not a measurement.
{"formula": "Li2YPuS4", "space_group": "P2/m", "property": "relaxed structure and formation energy", "method": {"name": "r²SCAN", "program": "dft", "known_error": "On compounds of Pa to Cm in our tests, with or without rVV10, it missed over 50 measured formation enthalpies by 0.07 to 0.08 eV per atom and 147 volumes by 2.2% on average."}, "notes": ["A learned potential took the relaxation's first steps, and DFT finished it. No distortion of lower symmetry was looked for, except any that an order of spins or orbitals brings, so the crystal may be unstable against one.", "The values with spin–orbit coupling rest on a further run, with no atom moved and the spins started along c. All the others leave it out. With Pa to Cm we haven't tested the coupling's effect on the formation energy against measurement, and it can differ much between functionals and between programs.", "The hull is built from a list of measured and predicted phases of these elements, in the same method. Most of those were relaxed by a learned potential and then loosely by DFT, which in a few left the potential's cell as it was.", "In our tests the cohesive energies of 22 transition metals missed by 0.4 eV per atom on average, and a compound carries its elements' errors in proportion.", "In our tests the cohesive energies of Th to Cm missed by up to 1 eV per atom.", "The density takes Pu's mass number as 244.", "A label such as Li1 counts that element's sites, in the structure's order.", "The formation energy is relative to bcc Li, hcp Y (ferromagnetic in r²SCAN, unlike the real metal; the moments lower that metal by about 40 meV per Y atom), distorted δ-Pu (not its usual form, antiferromagnetic in r²SCAN, unlike the real metal) and orthorhombic S₈.", "Our list of phases has no other structure of this formula, so none was compared.", "A partly filled 5f shell has several states in r²SCAN, and a calculation can end in one that is up to 0.1 eV per atom above the lowest, with another gap and another ranking of the magnetic orders.", "The moments on plutonium are the spins alone, without the orbital moment, which opposes the spin and is usually as large or larger. The real moments on plutonium, and their order, may be quite different, or they may vanish. With five 5f electrons plutonium's real moment is about 1 μB at most, and with six it is zero, so a larger spin here doesn't mean a larger real moment.", "Plutonium has no stable isotope, so this crystal is radioactive.", "r²SCAN can choose the wrong magnetic order, or give one to a crystal that really has none."], "caution": "Some of these results are doubtful; see the notes after them.", "structure": {"cell": {"a": 6.578, "b": 3.973, "c": 6.855, "beta": 110.44}, "sites": [["Li", "1a", 0, 0, 0], ["Li", "1f", 0, 0.5, 0.5], ["Y", "1e", 0.5, 0.5, 0], ["Pu", "1g", 0.5, 0, 0.5], ["S", "2m", 0.2497, 0, 0.7541], ["S", "2n", 0.2479, 0.5, 0.2443]], "relaxed_in": "r²SCAN", "before_relaxation": {"source": "a calculated one from the Alexandria database", "space_group": "P2/m", "cell": {"a": 6.563, "b": 3.948, "c": 6.826, "beta": 110.49}, "sites": [["Li", "1a", 0, 0, 0], ["Li", "1f", 0, 0.5, 0.5], ["Y", "1e", 0.5, 0.5, 0], ["Pu", "1g", 0.5, 0, 0.5], ["S", "2m", 0.2471, 0, 0.7515], ["S", "2n", 0.25, 0.5, 0.249]]}}, "values": {"formation_energy_eV_per_atom": -2.012, "energy_above_hull_meV_per_atom": 10, "cohesive_energy_eV_per_atom": 4.8, "band_gap_eV": 0.67, "gap_is_direct": false, "least_direct_gap_eV": 0.8, "density_g_per_cm3": 4.7, "volume_Å3_per_atom": 20.98, "magnetic_order": "ferromagnetic", "kind_of_order_is_decided_in_this_method": false, "net_moment_μB_per_formula_unit": 5.0, "formation_energy_with_spin_orbit_eV_per_atom": -2.003, "band_gap_with_spin_orbit_eV": 0.6, "dimensions_of_bonding": 3, "is_polar": false, "nearest_neighbours_Å": {"Li–S": 2.73, "Y–S": 2.74, "Pu–S": 2.78}, "neighbours": {"Li1": "6 S (2 at 2.73 and 4 at 2.74 Å) [LiS₆ octahedron]", "Li2": "6 S (4 at 2.77 and 2 at 2.78 Å) [LiS₆ octahedron]", "Y": "6 S (2 at 2.74 and 4 at 2.75 Å) [YS₆ octahedron]", "Pu": "6 S at 2.78 Å [PuS₆ octahedron]", "S1": "3 Li (1 at 2.73 and 2 at 2.77 Å), 2 Y at 2.75 Å and 1 Pu at 2.78 Å", "S2": "1 Y at 2.74 Å, 3 Li (2 at 2.74 and 1 at 2.78 Å) and 2 Pu at 2.78 Å"}, "shortest_distances_of_other_pairs_Å": {"Li–Y": 3.83, "Li–Pu": 3.83, "Li–Li": 3.96, "Y–Pu": 3.96, "Y–Y": 3.97, "Pu–Pu": 3.97}, "lowest_mixture_of_other_formulas": [{"formula": "LiYS2", "space_group": "R-3m", "share_of_atoms": 0.5, "formation_energy_eV_per_atom": -2.123, "structure_is_from": "the Materials Project"}, {"formula": "Pu2S3", "space_group": "Pnma", "share_of_atoms": 0.312, "formation_energy_eV_per_atom": -2.167, "structure_is_by_analogy": true}, {"formula": "Li2S", "space_group": "Fm-3m", "share_of_atoms": 0.188, "formation_energy_eV_per_atom": -1.511, "structure_is_from": "the Materials Project"}], "energy_above_that_mixture_meV_per_atom": 10}, "notes_on_the_results": {"notes": ["The lowest orders that were compared lie within 1 meV per magnetic atom of each other, so in this method the crystal would order only below about 10 K, if at all, unless other pairs of spins couple more strongly.", "Through its 6 S, Li1 shares edges with 6 Li, 4 Y and 2 Pu, and corners with 6 Pu. Through its 6 S, Li2 shares edges with 6 Li, 2 Y and 4 Pu, and corners with 6 Y. Through its 6 S, Y shares edges with 6 Li, 2 Y and 4 Pu, and corners with 6 Li. Through its 6 S, Pu shares edges with 6 Li, 4 Y and 2 Pu, and corners with 6 Li.", "The magnetic order is undecided, since the lowest states are too close to rank with confidence.", "The gap depends on the order: in r²SCAN and on the same k-points, another state, with opposed spins and no net moment, has a gap that is 0.32 eV wider.", "The band gap is indirect, from Γ to the zone-boundary point k = (0, 0.5, 0). Both edges of the gap belong to the majority spin. The least direct gap within one spin lies at the zone-boundary point k = (0.5, 0.5, −0.5). r²SCAN puts the filled 5f levels of plutonium too high and the empty ones too low, so the real gap may be much wider than r²SCAN's. Here k is in the reciprocal axes of the conventional cell."]}, "run_times": {"relaxation_and_ground_state": ["The learned potential PET-OMat, first guess at the structure, which DFT may not use (8 atoms): 7 s on 4 vCPUs (AMD EPYC).", "r²SCAN single point, 12 runs (spin-polarised): from 22 s (16 atoms, 48 k-points, light settings) to 61 s (16 atoms, 40 k-points, light settings) on 4 vCPUs (Intel Xeon), summing to 7.3 min.", "r²SCAN single point, 4 runs (spin-polarised): from 11 s (8 atoms, 256 k-points) to 39 s (8 atoms, 240 k-points) on 16 vCPUs, summing to 79 s.", "r²SCAN relaxation (8 atoms, 120 k-points, spin-polarised, 6 steps): 34 s on 16 vCPUs (AMD EPYC).", "r²SCAN single point with band energies, 2 runs (8 atoms, 240 k-points, spin-polarised): 28 s (bands at 37 k-points) and 43 s (bands at 237 k-points) on 16 vCPUs (Intel Xeon).", "r²SCAN single point with band energies (8 atoms, 80 k-points, bands at 18 k-points, spin-polarised): 36 s on 4 vCPUs (Intel Xeon).", "r²SCAN+SOC single point with band energies (8 atoms, 80 k-points, bands at 18 k-points): 56 s on 16 vCPUs (Intel Xeon).", "Together these used 96 vCPU-minutes."]}}